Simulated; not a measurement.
{"formula": "HgSe", "space_group": "F-43m", "property": "relaxed structure and ground state", "method": {"name": "r²SCAN", "program": "dft", "spin_orbit_shift_from": {"band gap": "r²SCAN+SOC", "formation energy": "r²SCAN+SOC"}, "in_general": "The crystal is relaxed with density functional theory in a plane-wave PAW code, using r²SCAN, a meta-GGA functional, with spin. DFT starts from a learned potential's guess (PET-MAD or PET-OMat) where that lies near the starting structure, and from the starting structure too where the guess goes far. A few collinear magnetic orders are tried wherever a moment survives, and the relaxation keeps the starting symmetry unless such an order lowers it. All this is at 0 K, for perfectly ordered crystals, without zero-point energy, spin–orbit coupling, a Hubbard U or long-range dispersion forces."}, "structure": {"cell": {"a": 6.183}, "sites": [["Hg", "4a", 0, 0, 0], ["Se", "4c", 0.25, 0.25, 0.25]], "relaxed_in": "r²SCAN", "starting_structure": "a measured one from the Crystallography Open Database", "before_relaxation": {"space_group": "F-43m", "cell": {"a": 6.072}, "sites": [["Hg", "4a", 0, 0, 0], ["Se", "4c", 0.25, 0.25, 0.25]]}}, "values": {"volume_Å3_per_atom": 29.55, "density_g_per_cm3": 7.86, "formation_energy_eV_per_atom": -0.256, "cohesive_energy_eV_per_atom": 1.75, "band_gap_eV": 0.0, "formation_energy_with_spin_orbit_eV_per_atom": -0.271, "band_gap_with_spin_orbit_eV": 0.0, "magnetic_order": "none"}, "measured": ["Measured at an unlisted temperature: a = 6.084 Å (Earley, American Mineralogist 35, 337, 1950; COD 9000047). The relaxed volume is 5.0% larger.", "The calculation began from the structure of COD 1538962 (Inorganic Materials (USSR) 25, 198, 1989)."], "notes_on_the_results": {"notes": ["Relaxed HgSe: space group F-43m, 2 atoms in the primitive cell, 29.55 Å³ per atom, 7.86 g/cm³", "Neighbours: Hg has 4 Se at 2.68 Å [HgSe₄ tetrahedron]. Se has 4 Hg at 2.68 Å.", "Formation energy: −0.256 eV per atom, from solid Hg (space group R-3m) and trigonal Se (space group P3_121).", "Magnetism: no moments. No lower state came from starting with parallel spins.", "Band gap (r²SCAN): none, or under 0.05 eV, as the valence and conduction bands touch or nearly do. The density of states at the Fermi level, averaged over about 0.1 eV, is under 0.02 per eV per atom.", "Band gap in r²SCAN, with spin–orbit coupling: none, as the valence and conduction bands touch. Without it there is none, as they touch. The coupling lowers the density of states at the Fermi level by 0.01 per eV per atom, to 0.00.", "In r²SCAN the coupling lowers the formation energy by 0.015 eV per atom, to −0.271."]}, "run_times": {"this_calculation": ["r²SCAN single point, 4 runs (2 atoms): from 3 s (1,024 k-points, light settings) to 12 s (1,024 k-points, spin-polarised, light settings) on 4 vCPUs (Intel Xeon), summing to 26 s.", "r²SCAN relaxation, 2 runs (2 atoms): 24 s (15×15×15 k-mesh, 3 steps) and 27 s (12×12×12 k-mesh, 4 steps) on 4 vCPUs (Intel Xeon).", "r²SCAN single point with band energies, 3 runs (2 atoms, 9×9×9 k-mesh): from 3 s (bands at 2 k-points) to 15 s (bands at 376 k-points) on 4 vCPUs (Intel Xeon), summing to 23 s.", "r²SCAN single point with density of states (2 atoms, 13×13×13 k-mesh): 8 s on 4 vCPUs (Intel Xeon).", "r²SCAN+SOC single point with density of states (2 atoms, 13×13×13 k-mesh): 25 s on 4 vCPUs (Intel Xeon).", "r²SCAN+SOC single point with band energies (2 atoms, 13×13×13 k-mesh, bands at 7 k-points): 15 s on 4 vCPUs (Intel Xeon).", "Together these used 9.9 vCPU-minutes."]}}